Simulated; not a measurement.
{"formula": "TlTaS3", "space_group": "Pnma", "property": "surface energy and band edges", "of": {"face": "(1 0 1)", "termination": "Tl (out of TlS2), with S at 1.82 Å, Tl at 2.71 Å, 2 S (out of TlS2) at 3.06 Å and Ta at 3.67 Å beneath it as cut"}, "method": {"name": "r²SCAN on a slab, with HSE06 for the band edges that are marked so", "program": "dft", "known_error": "In our tests on ten faces, ionisation energies were on average 0.4 eV off in HSE06 and 0.8 in r²SCAN, and up to 1.1 and 1.7 too low (MgO), and seven faces' affinities 0.3 and 0.4 eV off on average, and up to 0.9 and 1.2; the surface energy is untested."}, "notes": ["The band edges are the crystal's own, and leave out the face's states in the gap.", "The cut isn't flat, but goes round some atoms.", "The cut breaks 23.1 Tl–S (3.23 to 3.43 Å) bonds per nm², for the two new faces together.", "The slab is bare and stoichiometric. A learned potential (PET-OMat) chose its cut and starting positions, from which r²SCAN relaxed it, with its middle held. A reconstruction may have been missed."], "caution": "Some of these results are doubtful; see the notes after them.", "values": {"surface_energy_J_per_m2": 0.23, "ionisation_energy_eV": 4.66, "electron_affinity_eV": 3.94, "ionisation_energy_hse06_eV": 4.82, "electron_affinity_hse06_eV": 3.72, "gap_at_face_eV": 0.38, "empty_surface_states_below_conduction_bottom_eV": 0.35, "tensile_surface_stress_averaged_over_directions_N_per_m": 0.0, "outer_atoms_move_out_from_slab_middle_A": {"Tl": -0.49}}, "structure": {"cell": {"a": 9.34, "b": 3.519, "c": 14.456}, "sites": [["Tl", "4c", 0.0253, 0.25, 0.1726], ["Ta", "4c", 0.3389, 0.25, 0.9305], ["S", "4c", 0.2461, 0.25, 0.7875], ["S", "4c", 0.3082, 0.25, 0.5], ["S", "4c", 0.479, 0.25, 0.0982]], "relaxed_in": "r²SCAN", "starting_structure": "a measured one from the Crystallography Open Database", "slab": {"atoms": 60, "thickness_A": 23.5, "surface_cell": {"a": 3.52, "b": 17.21, "gamma": 90.0}}}, "ground_state": {"method": "r²SCAN", "program": "dft", "energy_above_hull_meV_per_atom": 0, "magnetic_order": "none"}, "notes_on_the_results": {"notes": ["Those differ slightly, which adds to the error of any difference between the runs, and can by itself fail a check.", "The values leave out spin–orbit coupling, which takes the crystal's gap from 0.72 to 0.73 eV, and can move both band edges.", "Another cut of this face gives 0.18 J/m².", "The remaining notes are on the crystal's structure and ground state.", "Without spin–orbit coupling, a narrow gap in r²SCAN of a compound of Sb, Te, Hg or Tl can be too wide as well as too narrow."]}, "run_times": {"this_property": ["The learned potential PET-OMat, first guess at the structure, which DFT may not use (20 atoms): 12 s on 4 vCPUs (AMD EPYC).", "The learned potential PET-OMat, screening and relaxations of candidate slabs, 3 runs (at most 128 atoms): from 68 s (1 face) to 5.7 min (14 faces) on 16 vCPUs, summing to 9.2 min.", "r²SCAN relaxation in a fixed cell, 8 runs (cell with vacuum, 7 steps): from 23 s (20 atoms, 21 k-points) to 2.8 min (60 atoms, 14 k-points) on 16 vCPUs, summing to 11 min.", "r²SCAN single point, 7 runs: from 22 s (20 atoms, 72 k-points) to 46 s (40 atoms, 5 k-points, cell with vacuum) on 4 vCPUs (Intel Xeon), summing to 3.8 min.", "r²SCAN single point, 8 runs (cell with vacuum): from 27 s (40 atoms, 10 k-points) to 76 s (60 atoms, 16 k-points) on 16 vCPUs (Intel Xeon), summing to 6.0 min.", "r²SCAN single point with band energies, 4 runs (bands at 23 k-points, cell with vacuum): from 72 s (40 atoms, 24 k-points) to 3.5 min (60 atoms, 16 k-points) on 16 vCPUs (Intel Xeon), summing to 8.6 min.", "r²SCAN single point with band energies, 2 runs (20 atoms, bands at 1 k-point): 20 s (32 k-points) and 20 s (48 k-points) on 4 vCPUs (Intel Xeon).", "HSE06 single point with band energies (20 atoms, 32 k-points, bands at 3 k-points): 24 s on 32 vCPUs (Intel Xeon).", "HSE06 single point (20 atoms, 32 k-points): 76 s on 32 vCPUs (AMD EPYC).", "HSE06 single point, 4 runs (cell with vacuum): from 41 s (20 atoms, 10 k-points) to 4.1 min (40 atoms, 10 k-points) on 16 vCPUs (Intel Xeon), summing to 8.8 min.", "Together these used 13 vCPU-hours.", "These runs were for 4 cuts of its faces together."]}}